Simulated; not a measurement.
{"formula": "La4Rh4O11", "space_group": "Pm", "property": "orbital make-up of the electronic states", "method": {"name": "r²SCAN, with Löwdin's projections of the states", "program": "our DFT code", "known_error": "In our tests on 61 crystals, our DFT code and VASP agreed within 0.05 eV on a centre and 1 point on a share nine times in ten, but another choice of orbitals often changes a share by 10 to 60% of itself, and typically moves a centre by 0.1 eV, or by 0.3 for an early metal's d and 0.7 for a metal's p."}, "notes": ["Our DFT code projects the states on free atoms' orbitals, made orthogonal by Löwdin's method, and our own script averages over energy, so counts and shares are approximate.", "A shell's centre is the mean energy of the middle 80% of its filled states, over all its element's atoms, and its marks are the means around their 10% and 90% points. Its count includes its share of the bonds, so a formally empty shell has one too.", "What a shell has below the lowest energy that is counted, as in the 2s bands of N, O and F, is left out, so its count can be short.", "Energies are from the valence-band top, and states are counted down to −12 eV. A shell may have gaps between its marks, so its centre is a mean and needn't be a level. Weight in a distant band can pull a mark far out, and the centre too.", "The shares of the highest filled and the lowest empty state are means over any states that are degenerate with them. Those within 0.3 eV can differ, since a flatter band nearby can outweigh that state.", "The rest of the states lies in shells that aren't named, such as most elements' outer s, or in no orbital, as between the atoms. Most metals' empty p shells aren't projected on, so their neighbours' counts and shares take in part of that weight.", "The d shell of La is wide enough to take in part of the neighbours' states, so its weight in the filled states can be too high.", "The f shell of La is empty in the free atom, so its count is mixed in from other states, and its weight in the filled states depends much on the projection."], "caution": "The crystal's structure or ground state is in some doubt; see the notes after the results.", "structure": {"cell": {"a": 5.487, "b": 7.77, "c": 5.782, "beta": 90.21}, "sites": [["La", "1a", 0, 0, 0], ["La", "1a", 0.4714, 0, 0.5058], ["La", "1b", 0.4886, 0.5, 0.6335], ["La", "1b", 0.9536, 0.5, 0.1336], ["Rh", "2c", 0.4788, 0.2528, 0.0682], ["Rh", "2c", 0.9835, 0.27, 0.5689], ["O", "1a", 0.5805, 0, 0.0922], ["O", "1a", 0.9009, 0, 0.5873], ["O", "1b", 0.3724, 0.5, 0.045], ["O", "2c", 0.1744, 0.2097, 0.2678], ["O", "2c", 0.2871, 0.2079, 0.7674], ["O", "2c", 0.6696, 0.3021, 0.3718], ["O", "2c", 0.7833, 0.3051, 0.8653]], "relaxed_in": "r²SCAN", "starting_structure": "a calculated one from the Open Quantum Materials Database"}, "values": {"filled_shells": {"La 5d": {"electrons_per_atom": 1.2, "centre_eV": -4.17, "lower_mark_eV": -6.1, "upper_mark_eV": -1.1}, "La 4f": {"electrons_per_atom": 0.2, "centre_eV": -2.94, "lower_mark_eV": -5.3, "upper_mark_eV": -0.7}, "Rh 4d": {"electrons_per_atom": 7.4, "centre_eV": -2.58, "lower_mark_eV": -6.0, "upper_mark_eV": -0.5}, "O 2p": {"electrons_per_atom": 4.8, "centre_eV": -4.04, "lower_mark_eV": -6.1, "upper_mark_eV": -1.4}}, "shares_within_0.3_eV_of_the_valence_band_top_percent": {"Rh 4d": 56, "O 2p": 33, "La 5d": 5, "La 4f": 1, "the rest": 5}, "shares_within_0.3_eV_of_the_conduction_band_bottom_percent": {"Rh 4d": 65, "O 2p": 21, "La 5d": 5, "La 4f": 1, "the rest": 8}, "shares_of_the_highest_filled_state_percent": {"O 2p": 36, "Rh 4d": 34, "La 5d": 13, "La 4f": 3, "the rest": 14}, "shares_of_the_lowest_empty_state_percent": {"Rh 4d": 73, "O 2p": 16, "La 5d": 2, "La 4f": 1, "the rest": 7}}, "ground_state": {"method": "r²SCAN", "program": "our DFT code", "energy_above_hull_meV_per_atom": 94, "magnetic_order": "none"}, "notes_on_the_results": {"notes": ["The remaining notes are on the crystal's structure and ground state.", "In r²SCAN, a gap as narrow as this crystal's is often half the real one, or less."]}, "run_times": {"this_property": ["Our DFT code, r²SCAN single point with density of states (19 atoms, 120 k-points, 700-point k-mesh for the density of states): 94 s on 16 vCPUs (AMD EPYC)."]}}